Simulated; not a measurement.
{"step": "RuO(C6H6)* → Ru(C6H6)* + O*", "abbreviations": {"C6H6": "benzene, C6H6"}, "face": "Ru(10-15)", "about": "Part of a network of reactions for the thermal atomic layer deposition of Ru on itself. The slab was cut from the crystal at rev-vdW-DF2's lattice (a = 2.711, c = 4.276 Å), and is 7.2 Å thick, with its lowest 50% of atoms held. It has narrow (0001) terraces, between steps of both close-packed sorts. In rev-vdW-DF2's tests of this slab with Cl, CO and an adatom, a finer k-mesh than the energies' moved an energy of adsorption by up to 0.01 eV (0.6%), a wider cell (where the site was the same) by 0.01 eV (0.6%), and more held layers by 0.13 eV (7.0%), where the percentages are of those energies' mean size.", "method": "Plane-wave PAW DFT in our DFT code. rev-vdW-DF2 made the structures and vibrations, from starts that learned potentials proposed, and r²SCAN+rVV10, optB88-vdW and RPBE are single points on those structures. optB88-vdW is close kin to rev-vdW-DF2, so their agreement shows little, and RPBE has no dispersion, so it binds large fragments too weakly. A star marks what is adsorbed. Each fragment is alone in its cell on a clean face, where a film that grows is crowded and rough. Energies are electronic, with no zero-point energy unless they say so. The slab is Ru80, with its lowest 40 atoms held, in a cell of 1.35 nm² by 25 Å, with a dipole correction. Its k-mesh is 2×2 shifted for structures and 3×3 for energies, which are extrapolated from a Gaussian smearing of 0.2 eV. Each energy had a search for lower electronic states. rev-vdW-DF2's also tested for a magnet, and the other methods have spin only where it found one. Wavenumbers are with the slab held still, so by the reduced mass the stretch of a bond to one of its atoms is too low, by up to about half where that atom is much the lighter. Reactants and products are each at their lowest found, and apart, from runs that aren't among those timed here. Atoms count as bonded within 1.22 times the sum of their covalent radii plus 0.1 Å, and hollows of different stacking aren't told apart.", "search": "The learned potential PET-MAD began 18 scans and 40 guesses with the bonds half made, and refined the lowest, which it also tried at 24 other places. Another learned potential climbed from 32 copies of the lowest tops. A second search began from a low pose of RuO(C6H6)* that DFT had relaxed, and DFT also tried pulling that apart. DFT tried 6 of the lowest paths, and a lower one may exist. Moves between sites and conformers are taken to be faster than the step. One calculator jumped between all these structures, which is the likely cause of any warning on its trajectory's energy.", "known_errors": ["Against 15 barriers of small molecules on Ru, Rh, Ir and NiAl, derived from measurements (three are those of functionals that match molecular beams, one of them RPBE), the mean absolute error was 0.41 eV (46% of the mean size) in rev-vdW-DF2, 0.50 (55%) in r²SCAN+rVV10, 0.35 (39%) in optB88-vdW and 0.16 (18%) in RPBE. On average rev-vdW-DF2 put the 7 from the gas 0.56 eV (77%) too low, the 5 splittings on the surface 0.29 eV (31%) too low and the 3 recombinations 0.28 eV (22%) too high. In rev-vdW-DF2, 29 differences between them of over 0.2 eV (0.87 on average) were 58% off, and 86% had the right sign. So rev-vdW-DF2 missed our pass mark (0.2 eV and 25%, with differences under 50% off and 85% right in sign). RPBE met it. Trends between faces are barely tested. No measured case had a halogen, a precursor or a large ligand, or was on Mo or a silicide.", "In all 26 whole reactions that were checked against tabulated enthalpies (of metal halides, carbonyls and RuO₄), all four methods put the way from the gaseous precursor to the film too far uphill, by a mean 1.6 to 1.9 eV a molecule (47% to 57% of the mean size). Their spread doesn't show this error, and how it's shared among the steps is unknown.", "A random 162 steps were searched again on PET-MAD alone, about three times as hard and from another seed. In rev-vdW-DF2 its top was over 0.1 eV lower (about 14% of a typical barrier) in 24, and that much higher in 11. Only 10 of the lower ones were converged saddles that lead to the products, and those were at most 0.5 eV lower.", "As a test of the program alone, VASP made r²SCAN+rVV10 single points on the same structures for 1099 steps of smaller fragments without spin. Its barriers differed from our DFT code's by a mean 0.004 eV (0.6% of their mean size), and by at most 0.03."], "outcome": "The top is a saddle that was converged on DFT's forces, with a negative curvature along its mode. DFT relaxations from its two sides gave the structures before and after it. Those could stop at 0.05 eV/Å, so either may be a shelf and no true minimum.", "top_above_the_reactants_eV": {"rev-vdW-DF2": 0.28, "r²SCAN+rVV10": 0.28, "optB88-vdW": 0.19, "RPBE": 0.24, "range": "0.09 eV, 36% of their mean size (0.09 eV without RPBE)"}, "reaction_energy_eV": {"rev-vdW-DF2": -0.56, "r²SCAN+rVV10": -0.61, "optB88-vdW": -0.64, "RPBE": -0.73, "range": "0.17 eV, 27% of their mean size (0.08 eV without RPBE)", "signs": "agree"}, "rates": {"about": "By transition-state theory, at kT/h over the highest in free energy of the top and the two sides, with no tunnelling, diffusion or count of equivalent paths. Where two fragments meet, a constant is per site, and is to be multiplied by both coverages. The adsorbate's atoms vibrate harmonically on a rigid slab, with imaginary modes and those under 50 cm⁻¹ raised to that, which understates the entropy of what is loosely bound.", "°C": [200, 300, 400], "forward": {"rev-vdW-DF2_zero_point_change_to_the_top_eV": 0.02, "rev-vdW-DF2_prefactor_over_the_top_at_300_°C_per_s": "1.5e+13", "log10_rate_constant_per_s": {"rev-vdW-DF2": [10.0, 10.6, 11.0], "r²SCAN+rVV10": [10.0, 10.6, 11.0], "optB88-vdW": [10.9, 11.3, 11.6], "RPBE": [10.4, 10.9, 11.3], "range": [0.9, 0.7, 0.6], "range_without_RPBE": [0.9, 0.7, 0.6]}}, "backward": {"rev-vdW-DF2_zero_point_change_to_the_top_eV": -0.02, "rev-vdW-DF2_prefactor_over_the_top_at_300_°C_per_s": "4.0e+12", "log10_rate_constant_per_s": {"rev-vdW-DF2": [3.8, 5.4, 6.5], "r²SCAN+rVV10": [3.4, 5.0, 6.1], "optB88-vdW": [3.9, 5.5, 6.6], "RPBE": [2.4, 4.2, 5.5], "range": [1.5, 1.3, 1.1], "range_without_RPBE": [0.5, 0.5, 0.5]}}}, "in_rev-vdW-DF2": {"apart": {"RuO(C6H6)*": "Ru to 5 Ru; C to 1 Ru (×6); O to 2 Ru", "Ru(C6H6)*": "Ru to 5 Ru; C to 1 Ru (×4)", "O*": "O to 2 Ru"}, "along_the_path": {"before": {"eV_against_the_top_on_the_structures_mesh": -0.03, "parting_Ru1–O14_Å": 2.1, "bonded": "Ru to 5 Ru; C to 1 Ru (×4); O to 2 Ru"}, "top": {"eV_against_the_top_on_the_structures_mesh": 0.0, "parting_Ru1–O14_Å": 2.35, "bonded": "Ru to 5 Ru; C to 1 Ru (×4); O to 3 Ru"}, "after": {"eV_against_the_top_on_the_structures_mesh": -0.06, "parting_Ru1–O14_Å": 2.85, "bonded": "Ru to 5 Ru; C to 1 Ru (×4); O to 3 Ru"}}, "at_the_top": {"bonds_to_the_slab_Å": {"Ru1–Ru(s)": [2.5, 2.51, 2.57, 2.75, 2.8], "C6–Ru(s)": [2.27], "C8–Ru(s)": [2.25], "C10–Ru(s)": [2.29], "C12–Ru(s)": [2.23], "O14–Ru(s)": [2.01, 2.07, 2.35]}, "own_bonds_Å": {"Ru1–C2": 2.27, "Ru1–C4": 2.2, "C2–C4": 1.42, "C4–C6": 1.45, "C6–C8": 1.43, "C8–C10": 1.46, "C2–C12": 1.45, "C10–C12": 1.43, "Ru1–O14": 2.35}, "bader_charge_e": -0.89, "bader_charges_e": {"Ru1": 0.29, "C2": -0.09, "C4": -0.1, "C6": -0.1, "C8": -0.1, "C10": -0.1, "C12": -0.1, "O14": -0.89}, "work_function_eV": {"clean": 4.87, "with_it": 4.26}, "d_band_centre_of_the_bonded_atoms_when_clean_eV": -1.45, "largest_move_of_a_slab_atom_Å": 0.11, "wavenumbers_cm-1": "109i 65 81 94 120 167 184 292 300 302 329 434 452 470 551 559 617 730 764 784 841 853 866 880 945 946 977 1102 1108 1124 1295 1344 1373 1383 1438 1446 3046 3053 3062 3068 3073 3078", "structure_Å": "Ru1 0.00 0.00 0.58; C2 0.84 0.95 2.46; H3 -0.04 1.45 2.87; C4 0.93 -0.47 2.51; H5 0.15 -1.05 3.02; C6 2.18 -1.11 2.18; H7 2.30 -2.16 2.46; C8 3.34 -0.33 1.88; H9 4.33 -0.78 2.00; C10 3.24 1.12 1.87; H11 4.17 1.70 1.95; C12 2.00 1.76 2.16; H13 1.98 2.81 2.45; O14 -1.87 -1.40 0.80; Ru(s) -0.06 1.52 -1.50; Ru(s) 0.28 -1.32 -1.54; Ru(s) -2.13 -0.11 -0.71; Ru(s) 2.14 1.68 -0.06; Ru(s) 2.47 -1.02 -0.07; Ru(s) -1.79 -2.83 -0.70; Ru(s) -4.06 -1.70 0.01"}}, "run_times": ["a search for a fragment's poses with the learned potential PET-MAD (94 atoms): 927 s on 16 vCPUs (AMD EPYC).", "a search for a step's saddles with the learned potential PET-MAD, 2 runs (94 atoms): 604 to 746 s each on 16 vCPUs (AMD EPYC).", "rev-vdW-DF2 search for a saddle and its ends in our DFT code, with the learned potential PET-MAD choosing the steps, 4 runs (94 atoms): 635 to 2,433 s each on 16 vCPUs (AMD EPYC, Intel Xeon).", "rev-vdW-DF2 relaxation of a slab in our DFT code (80 atoms): 45 s on 16 vCPUs (AMD EPYC).", "rev-vdW-DF2 single point on a slab in our DFT code, with a search for lower electronic states, 3 runs (80 to 94 atoms): 31 to 535 s each on 16 vCPUs (AMD EPYC).", "r²SCAN+rVV10 single point on a slab in our DFT code, with a search for lower electronic states, 2 runs (80 to 94 atoms): 170 to 293 s each on 16 vCPUs (AMD EPYC).", "optB88-vdW single point on a slab in our DFT code, with a search for lower electronic states, 2 runs (80 to 94 atoms): 45 to 61 s each on 16 vCPUs (AMD EPYC).", "RPBE single point on a slab in our DFT code, with a search for lower electronic states, 2 runs (80 to 94 atoms): 39 to 52 s each on 16 vCPUs (AMD EPYC).", "searches for saddles and their ends with a learned potential, and not DFT (94 atoms): 48 s on one shared H100.", "rev-vdW-DF2 force constants of an adsorbate by finite differences in our DFT code, 3 runs (94 atoms): 733 to 820 s each on 16 vCPUs (AMD EPYC, Intel Xeon)."]}